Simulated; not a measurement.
{"formula": "Rb2LiYAt6", "space_group": "Fm-3m", "property": "refractive index and optical absorption", "method": {"name": "r²SCAN with spin–orbit coupling, by independent particles, with the shift that would give HSE06's gap without the coupling, and without excitons, local fields or phonons", "program": "dft", "known_error": "In our tests it missed 15 measured gaps of compounds of Tl, Pb or Bi by 0.4 eV on average, mostly too low, and eight refractive indices were 4% too high."}, "notes": ["Each transition is smeared by 0.1 eV, which limits how well an onset is placed.", "The onsets rest on HSE06's gap, which is too narrow in such halides, and leave out excitons, which lower a real edge and so take back part of that error. In our tests on five, that gap lay from 1.5 eV under the measured edge of absorption to 0.3 above it.", "The remaining notes are on the crystal's structure and ground state.", "Nearly all the compounds of At from which the hull is built are copies of like elements' compounds, so a missing competing phase is likelier than usual.", "Spin–orbit coupling, left out unless a result names it, is strong in At. In our r²SCAN tests it raised four astatides' formation energies by 0.2 eV per At atom, lowered KAtF₄'s by as much, and narrowed the astatides' gaps by up to 0.9 eV.", "The gap in r²SCAN+rVV10 is typically 20 to 30% too narrow, by our tests.", "With spin–orbit coupling a gap in r²SCAN+rVV10 is usually too narrow, so it needn't be nearer the real one than the gap without."], "values": {"refractive_index_at_long_wavelengths": 2.12, "electronic_permittivity": 4.5, "refractive_index_at_589_nm": 2.29, "abbe_number": 6.9, "onset_of_direct_absorption_at_1_per_μm_eV": 2.87, "onset_above_band_gap_eV": 0.07, "onset_of_direct_absorption_at_10_per_μm_eV": 3.05, "direct_absorption_at_589_nm_per_μm": 0, "efficiency_of_an_ideal_solar_cell_0.5_μm_thick_by_direct_absorption_percent": 6.3}, "structure": {"cell": {"a": 12.141}, "sites": [["Rb", "8c", 0.25, 0.25, 0.25], ["Li", "4a", 0, 0, 0], ["Y", "4b", 0.5, 0.5, 0.5], ["At", "24e", 0.2464, 0, 0]], "relaxed_in": "r²SCAN+rVV10", "starting_structure": "a guess, made by putting other elements into another crystal's structure, with its cell estimated from like compounds, by learned potentials and a fit to DFT's volumes"}, "ground_state": {"method": "r²SCAN+rVV10", "program": "dft", "energy_above_hull_meV_per_atom": 42, "magnetic_order": "none"}, "notes_on_the_results": {"notes": ["Every transition is moved up by 0.41 eV, which without the coupling would make the least direct gap 3.38 eV, as in HSE06. The coupling narrows r²SCAN's least direct gap by 0.59 eV, to 2.39 eV, which the shift makes 2.79 eV. It narrows r²SCAN's band gap by 0.59 eV, and the same change turns the 3.38 eV in HSE06 into 2.79 eV.", "Up to 10 eV, the mean ε₂, smoothed by 0.1 eV, has peaks of 4.2 at 3.4 eV, 5.5 at 6.2 eV and 3.8 at 8.6 eV.", "Sunlight (AM1.5G) offers 3.2 mA/cm² above the band gap of 2.79 eV, of which a film 500 nm thick on a mirror, with no reflection at its front, absorbs 2.8. With only the radiative loss of a perfect absorber with that gap, a film's efficiency would be 6.3%.", "Without the coupling, by the same functional and shift, absorption would reach 1 per μm at 3.51 eV, which is 0.13 eV above its band gap of 3.38 eV; the index at 589 nm would be 2.17; the Abbe number would be 12.2; a film's efficiency would be 1.3%.", "HSE06's own gap with the coupling is 2.69 eV, where this spectrum takes 2.79."]}, "run_times": {"this_property": ["r²SCAN single point, 2 runs (10 atoms): 16 s (3×3×3 k-mesh) and 25 s (5×5×5 k-mesh) on 4 vCPUs (Intel Xeon).", "r²SCAN single point with band energies, 2 runs (10 atoms, 3×3×3 k-mesh): 19 s (bands at 2 k-points) and 27 s (bands at 22 k-points) on 4 vCPUs (Intel Xeon).", "HSE06 single point with band energies (10 atoms, 3×3×3 k-mesh, bands at 3 k-points): 36 s on 16 vCPUs (Intel Xeon).", "r²SCAN+SOC single point with band energies (10 atoms, 3×3×3 k-mesh, with a search for the band edges over many further k-points): 1.9 min on 16 vCPUs (Intel Xeon).", "r²SCAN+SOC single point with independent-particle optics (10 atoms, 4×4×4 k-mesh, 20×20×20 k-mesh for the optics, 158 empty bands): 61 min on 32 vCPUs (Intel Xeon).", "r²SCAN single point with independent-particle optics (10 atoms, 4×4×4 k-mesh, 20×20×20 k-mesh for the optics, 79 empty bands): 4.5 min on 16 vCPUs (Intel Xeon).", "r²SCAN single point with independent-particle optics (10 atoms, 4×4×4 k-mesh, 79 empty bands, k·p interpolation between the k-points): 4.5 min on 4 vCPUs (Intel Xeon).", "Together these used 35 vCPU-hours."]}}